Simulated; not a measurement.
{"film": "amorphous In–Ga–Zn oxide (In:Ga:Zn = 2:1:1)", "defect": "two H in an oxygen vacancy", "method": "Plane-wave PAW DFT in VASP 6.6.1, with the potentials In_d, Ga_d_GW, Zn, O and H, at 450 eV, in a periodic amorphous cell of about 72 metal atoms, made self-consistent at the one k-point (¼, ¼, ¼). Each run begins with a rough one in PBEsol, which in a charged cell gives a BRMIX warning, as it starts from neutral atoms. Every run is a single point at a structure that r²SCAN relaxed in our DFT code, in a cell that a learned potential had quenched. A defect's structure is a minimum from a search about one site. It needn't be the lowest there, nor its charge the stable one. The cell has one defect for about 100 O, and a uniform background cancels any charge. Its O are matched to the perfect film's by the least movement, which also names any vacant site, and a distance from the defect is from the nearest of that site and its H. r²SCAN and LAK are meta-GGAs, and HSE06 is a screened hybrid. A quadrupole coupling, as NMR sees it, is C_Q = eQV_zz/h, where V_zz is the largest principal value in size of the electric field gradient at the nucleus, with the atoms at rest and no spin. η is that tensor's asymmetry, from 0 to 1, and near 1 the sign of C_Q means little. Q is 2.85783 for ²H, −25.58 for ¹⁷O, 772 for ¹¹⁵In, 107 for ⁷¹Ga and 122 for ⁶⁷Zn, in mb (Pyykkö, Mol. Phys. 116, 1328, 2018), the last good to 8%. The cores are frozen, so their polarisation is left out. The atoms described are any H, any hydroxyl's O, the nearest metal to any H on metal and, where electrons are trapped, the nearby metal or pair of metals whose spheres gain most s electrons in r²SCAN. Beside an H, those must also match the metals that hold the electrons in our DFT code. If that leaves no O or no metal, the most changed one is added, which is that within 4 Å whose 1s level the defect moves most, up or down. In, Ga and Zn count as bonded to O within 2.65, 2.35 and 2.5 Å, and to H within 2.45, 2.2 and 2.25, and H to O within 1.3.", "film's_making": "The film is modelled by 8 cubic, periodic and stoichiometric cells of 171 atoms, with no surface and no hydrogen of their own. A learned potential cooled each from a melt, at 10 K/ps from 1,900 to 700 K, at no pressure. r²SCAN relaxed the cells to zero pressure, though a cube keeps a shear stress of about 1 GPa, and aged them: it put a vacancy (neutral, and +2) or a proton at each O, or a hydride beside each metal atom, relaxed, undid that and relaxed again, and kept any form that was over 0.04 eV lower with no O–O or metal–metal bond. A wider search can still find lower ones. A sputtered or ALD film isn't made so, and its structure may differ.", "known_errors": "Against PySCF's r²SCAN with all electrons in 11 small molecules, the gradients at In, Ga and Zn were on average 10 to 12% too small with the usual potentials, and 2 to 4% with semicore ones, which free the next s and p shells. With either they were about 4% too small at O, and 3% too large at H. In four cells of amorphous InGaZnO₄, semicore potentials raised In's by 10%, Ga's by 9% and Zn's by 4%. No value here is corrected for that. In five defects' cells with the usual potentials, a cutoff of 600 eV or four k-points moved an element's in r²SCAN by under 1% on average. No larger cell was tried, and no second code has repeated a film.", "lab_check": "Against seven measured couplings of Zn, Ga and O in crystalline oxides and hydroxides, r²SCAN's median miss was 20%, which misses our bar of 15%, LAK's 20% and HSE06's 18%. r²SCAN's were 20 to 26% too small at three Ga, 43% at the one Zn, and up to 17% too large at three O. With semicore potentials, which we tried afterwards, its median miss was 18%. We found none at In or H, or in a film.", "series": "Quadrupole couplings: pairs of H in oxygen vacancies in amorphous In–Ga–Zn oxide (In:Ga:Zn = 2:1:1)", "cell": {"name": "cell 6, site 131", "atoms_with_no_defect": "In36 Ga18 Zn18 O99", "side_Å": 13.0, "film's_density_g/cm³": 6.1}, "charge": "+2", "hydrogen_is": "one H on metal and a hydroxyl", "metals_about_the_vacant_site_in_the_perfect_film": "In3", "atoms_within_4_Å_of_the_defect_or_described_below,_by_their_numbers_in_this_cell,_xyz_in_Å": "the vacant site: 0.15 -0.20 0.49; H 170: 0.00 0.00 0.00; H 171: 0.94 1.04 -2.00; O 141: 1.64 1.39 -1.40; In 25: -1.48 -1.04 -0.04; O 128: -0.40 0.68 -3.21; In 18: 0.15 1.92 0.24; In 31: 0.41 -0.58 2.77; O 150: -1.48 -0.92 2.07; O 142: 1.24 1.35 1.98; O 117: 0.08 -2.64 0.07; In 32: 1.24 0.67 -4.53; In 11: 3.32 -0.10 -1.70; O 158: -1.65 1.91 -0.93; O 81: 1.80 2.76 -3.91; In 15: 1.68 3.70 -2.06; Ga 42: -1.66 1.95 -2.81; O 79: 2.92 -0.24 -3.77; O 145: 2.33 -1.23 2.24; O 157: -1.46 -1.89 -1.98; In 16: 2.11 -2.63 0.75; Ga 53: 0.46 -2.47 -1.90; O 121: 2.24 -1.98 -1.31; O 97: 0.91 3.84 -0.13; O 146: 0.69 -1.95 -3.72; O 124: -0.99 2.89 1.74; O 119: -3.54 -1.04 -0.06; In 7: -1.35 -1.13 -4.02; O 162: -1.36 3.69 -3.32; In 0: 3.32 1.16 2.09; O 86: 4.84 1.23 -2.41; O 164: 4.11 0.47 0.26", "nuclei": [{"nucleus": "²H of atom 170", "is": "an H on metal", "neighbours_(and_how_many_O_each_metal_has)": "In at 1.81 Å (4 O), In at 1.94 Å (5 O); nearest O at 2.56 and 2.64 Å", "C_Q_MHz": {"r²SCAN": 0.061, "LAK": 0.064, "HSE06": 0.063}, "η": {"r²SCAN": 0.23, "LAK": 0.23, "HSE06": 0.24}}, {"nucleus": "²H of atom 171", "is": "a hydroxyl's H", "neighbours_(and_how_many_O_each_metal_has)": "nearest O at 0.987 and 1.84 Å; its O has In at 2.27 Å (6 O), In at 2.27 Å (5 O), In at 2.40 Å (5 O)", "C_Q_MHz": {"r²SCAN": 0.226, "LAK": 0.225, "HSE06": 0.227}, "η": {"r²SCAN": 0.07, "LAK": 0.08, "HSE06": 0.07}}, {"nucleus": "¹⁷O of atom 141", "is": "a hydroxyl's O", "neighbours_(and_how_many_O_each_metal_has)": "In at 2.27 Å (6 O), In at 2.27 Å (5 O), In at 2.40 Å (5 O); H at 0.987 Å", "from_the_defect_Å": 0.99, "in_the_perfect_film": "In at 2.14 Å (6 O), In at 2.25 Å (6 O), In at 2.25 Å (5 O), In at 2.42 Å (5 O)", "moved_from_there_Å": 0.3, "in_the_perfect_film_in_r²SCAN": {"C_Q_MHz": -3.11, "η": 0.85}, "C_Q_MHz": {"r²SCAN": -4.84, "LAK": -5.23, "HSE06": -4.78}, "η": {"r²SCAN": 0.89, "LAK": 0.78, "HSE06": 0.94}}, {"nucleus": "¹¹⁵In of atom 25", "is": "the nearest metal to an H on metal", "neighbours": "O at 2.06, 2.11, 2.12 and 2.24 Å; H at 1.81 Å; nearest metal Ga at 3.04 Å", "from_the_defect_Å": 1.81, "in_the_perfect_film": "O at 2.02, 2.06, 2.12, 2.17 and 2.22 Å; nearest metal Ga at 3.00 Å", "moved_from_there_Å": 0.2, "in_the_perfect_film_in_r²SCAN": {"C_Q_MHz": 314, "η": 0.84}, "C_Q_MHz": {"r²SCAN": 366, "LAK": 363, "HSE06": 382}, "η": {"r²SCAN": 0.45, "LAK": 0.45, "HSE06": 0.45}}], "other_atoms_within_4_Å": {"columns": "the atom (and its neighbours), its distance from the defect in Å, C_Q in MHz in the perfect film in r²SCAN, the same here in r²SCAN, LAK and HSE06, and η here in r²SCAN", "rows": ["O 128 (In2Ga) 1.84 5.54 3.37 3.09 3.59 0.93", "In 18 (5 O and 1 H, was 6 O) 1.94 -261 82 81 83 0.64", "In 31 (5 O, was 6 O) 2.32 -274 210 210 223 0.67", "O 150 (In3, was In4) 2.38 -2.55 5.35 4.82 5.70 0.24", "O 142 (In4) 2.41 -2.38 -1.57 -1.55 -1.63 0.64", "O 117 (In3Ga) 2.48 3.53 1.60 1.50 1.72 0.97", "In 32 (5 O) 2.57 243 213 213 223 0.85", "In 11 (6 O) 2.66 -128 271 270 284 0.21", "O 158 (InGa2) 2.69 3.90 3.48 3.18 3.71 0.27", "O 81 (In2Ga) 2.71 3.94 4.62 4.18 4.90 0.72", "In 15 (5 O) 2.76 -167 -207 -206 -220 0.36", "Ga 42 (4 O) 2.87 11.7 10.5 10.6 11.0 0.71", "O 79 (In3) 2.94 4.54 5.38 5.06 5.64 0.40", "O 145 (In4, was In3) 2.98 3.60 3.49 3.25 3.71 0.48", "O 157 (In3Ga) 3.10 1.34 -1.48 -1.42 -1.56 0.81", "In 16 (5 O) 3.14 74 -125 -124 -134 0.68", "Ga 53 (5 O) 3.15 17.0 17.3 17.3 17.7 0.29", "O 121 (In3Ga) 3.26 -2.36 -2.18 -2.08 -2.24 0.62", "O 97 (In2Ga) 3.37 3.98 4.40 4.00 4.70 0.82", "O 146 (In2Ga) 3.45 2.92 3.21 3.10 3.26 0.73", "O 124 (In3) 3.51 3.42 3.02 2.69 3.28 0.56", "O 119 (In2Zn2) 3.69 1.18 1.37 1.23 1.50 0.93", "In 7 (6 O) 3.75 130 198 197 208 0.67", "O 162 (InGa2) 3.75 5.69 5.67 5.33 5.87 0.80", "In 0 (5 O, was 4 O) 3.80 109 131 130 137 0.67", "O 86 (InGaZn, was InGaZn2) 3.92 4.59 4.84 4.53 5.04 0.43", "O 164 (In2Zn2) 3.94 -2.10 -2.01 -1.79 -2.28 0.43"]}, "run_times": ["r²SCAN ground state, with core levels and field gradients, in VASP, 2 runs (171 to 172 atoms): 636 to 719 s each on 16 vCPUs (AMD EPYC, Intel Xeon).", "LAK ground state, with core levels and field gradients, in VASP (172 atoms): 532 s on 16 vCPUs (AMD EPYC).", "HSE06 ground state, with core levels and field gradients, in VASP (172 atoms): 4,116 s on 16 vCPUs (AMD EPYC)."]}